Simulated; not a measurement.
{"property": "binding of a point defect to a dislocation", "host": "SiC", "host_structure": "4H", "dislocation": "threading edge (a-type) dislocation", "burgers_vector": "1/3⟨11-20⟩, 3.08 Å long", "line": "[0001]", "glide_plane": "{1-100}", "form": "a bonding from a further search", "defect": "interstitial F", "series": ["Interstitials at the threading edge (a-type) dislocation in 4H-SiC, by defect", "Interstitial F at the dislocations of 4H-SiC, by dislocation"], "definition": "The defect's energy in the perfect crystal less that at its best place found at the core, each over the same cell without it, so that a positive value means attraction. The defect is defined by the atoms added and removed, and may take any shape. The main value has the Fermi level at the middle of each method's own gap, and on each side the charge that HSE06 makes stable there, among those found. The cores' own bands keep their filling.", "cell": "A periodic cell of 480 atoms, 10.1 Å long along the line, has two straight dislocations of opposite sign. Each lies 14 Å from the nearest other, and the cell was strained to cancel its mean stress, except along the line. One dislocation takes the defect.", "method": "Plane-wave PAW DFT in our DFT code, at 0 K, with no vibrations or spin–orbit coupling. Every run has a cutoff of 330 eV (the middle of its fade, and below the program's default for many elements) and Gaussian smearing of 0.01 eV. r²SCAN relaxed the structures, at its own lattice. The values in HSE06 and a dielectric-dependent r²SCAN hybrid (15.1% exact exchange, which is 1/ε∞ in r²SCAN) are single points on those. Each supercell's energy follows our DFT code's search for lower electronic states, magnetic ones included. The reference is a perfect supercell of 480 atoms with the same length along the line. Forces are under 0.02 eV/Å, at the k-point (¼, ¼, ¼). Charged cells have Kumagai and Oba's correction, with r²SCAN's static permittivity (a mean of 10.0), and the two cells are aligned by the potential at the atoms farthest from the cores. A charge counts only where our own test finds its carriers bound to the defect, and not spread through the cell or along a core. A carrier that only a hybrid's own relaxation would trap is missed.", "search": "At the core the learned potential PET-MAD made 96 relaxations, from unlike hollows and other places and from random leaps. At each charge of the main search another learned potential relaxed 76 starts. DFT relaxed 12 structures: the lowest of those, and at other charges its own lowest and some with a bond opened. The perfect crystal was searched likewise, with 13 in DFT.", "known_errors": "This kind of calculation missed its small check against measurements. In Si, r²SCAN binds neutral O 44% and neutral B 90% more strongly than measured, and neutral Au 53% more weakly, though measurements average over sites. A weaker check of sites, mostly against images of nitride alloys, passed with 9 of 10: in eight cases in GaN, AlN and diamond (four from one experiment) r²SCAN puts the solute on the observed side of the core, as its size alone would, and in GaN it picks the dislocation that gathers more Al, but not the one that gathers more Mg. Binding energies in other hosts, and the charge levels, are unchecked. In 15 repeats, a cell with 1.8 times the atoms changed r²SCAN's binding by 0.025 eV (3%) on average, and by up to 0.08 eV (20%) for a charged dopant in GaAs. In 5, a longer line changed it by 0.016 eV (1%) on average. In 29 random cases, two searches from different seeds, one twice as wide and neither with exchanges of atoms, gave main values within 0.05 eV in 25. For a vacancy and an interstitial in SiC they differed by 0.6 and 0.7 eV (19 and 66%). In 6 cases the energy at some charge differed by over 0.1 eV, so the other charges and the levels are less sure. On 67 bindings in 14 semiconductors, r²SCAN in VASP differed by 0.024 eV (2%) on average, and at most by 0.18 eV (43%), for Cu in InP. That leaves out five in which VASP ended in another spin state, and those in which it gave no value. In 58 tests of r²SCAN, PBEsol and RPBE on small cells, these settings gave forces within 0.5% of those at 600 eV with the default cores.", "doubts": ["Some of these results are doubtful; see the notes after them."], "charge": {"at_the_core": 0, "in_the_perfect_crystal": -1}, "binding_energy_eV": {"r²SCAN": 5.01, "HSE06": 4.96, "dielectric-dependent r²SCAN hybrid": 5.22}, "agreement": "All find attraction. They span 0.26 eV, or 5% of their mean size.", "by_charge": {"+3": {"r²SCAN at the core": "changes the other dislocation's bonds, probably by passing carriers to it", "r²SCAN in the perfect crystal": "not calculated"}, "+1": {"r²SCAN at the core": "2 Si at 1.74–1.80 Å, 2.0 μB", "r²SCAN in the perfect crystal": "1 C + 1 Si at 1.49–1.68 Å, 0.0 μB", "binding_eV": {"r²SCAN": 6.29, "HSE06": 6.12}}, "0": {"r²SCAN at the core": "1 Si at 1.59 Å, 1.0 μB", "r²SCAN in the perfect crystal": "2 Si + 1 C at 1.62–2.00 Å, 1.0 μB, and metastable, as freeing carriers to a band gains 0.57 eV"}, "−1": {"r²SCAN at the core": "1 Si at 1.58 Å, 0.0 μB", "r²SCAN in the perfect crystal": "3 Si + 6 C at 1.86–2.29 Å, 0.0 μB", "binding_eV": {"r²SCAN": 5.02, "HSE06": 4.95}}, "−3": {"r²SCAN at the core": "changes the other dislocation's bonds, probably by passing carriers to it", "r²SCAN in the perfect crystal": "not calculated"}}, "charge_levels": {"about": "Transitions between the charges that count, in eV above the perfect crystal's valence edge, so with no shallow, hydrogen-like ones. HSE06 has only the charges that r²SCAN makes stable, or nearly so, in or near its gap, at the core or in the crystal. The core's are given only within the window in which the clean core stays neutral, as judged by the clean array's bands and by opening or forming a bond to trap two carriers, with like trials of one. Here it's narrowed by a deeper trap, which separate runs found by relaxing a guest's charged form without the guest.", "r²SCAN": {"crystal's_gap": 2.61, "in_the_perfect_crystal": {"+1/−1": 0.47}, "window": [0.69, 1.22], "at_the_core": {"+1/0": 0.92}, "binding_eV_with_the_Fermi_level_at_the_window's_ends": [5.84, 5.09]}, "HSE06": {"crystal's_gap": 3.14, "in_the_perfect_crystal": {"+1/−1": 0.91}, "window": [0.97, 1.71], "at_the_core": {"+1/0": 1.4, "0/−1": 1.58}, "binding_eV_with_the_Fermi_level_at_the_window's_ends": [5.99, 4.95]}}, "by_place": {"about": "r²SCAN's binding at each unlike place that it relaxed, with the charge −1 there and in the perfect crystal.", "columns": ["x from the core's middle (Å)", "y", "the clean site's volume (% over the crystal's)", "nearest atoms", "binding (eV)"], "rows": [[-0.8, -0.5, 17.5, "1 Si at 1.58 Å", 5.02], [0.3, 0.4, 13.9, "2 Si at 1.75–1.76 Å", 4.9], [0.4, 0.5, 4.2, "2 Si at 1.69–1.71 Å", 3.63]]}, "structures_in_r²SCAN": {"about": "Of the main states. Atoms are given in Å from the guest, with z along the line, and at the core y normal to {1-100}. The crystal's nearest neighbours are 1.89 Å apart. An interstitial's clean site is the six nearest atoms of the clean cell. A Löwdin charge depends on its basis, and suits only a comparison of the two places.", "clean_core": {"period_ang": 10.08, "in_10.08_ang_of_line": {"rings_of_3_4_5_or_7_atoms": {"4": 1, "5": 2, "7": 2}, "atoms_without_their_four_usual_neighbours": {"C bonded to 1 C and 3 Si": 2, "C bonded to 3 Si": 3, "Si bonded to 3 C": 3, "Si bonded to 3 C and 1 Si": 2}}, "shortest_and_longest_bonds_ang": {"Si–C": [1.74, 2.07], "Si–Si": [2.21, 2.21], "C–C": [1.63, 1.63]}, "least_and_greatest_bond_angle_deg": [81, 135]}, "at_the_core": {"ang_from_the_core's_middle": 0.9, "side": "away from the extra half-plane (stretched)", "clean_site's_Voronoi_volume_percent_over_the_crystal's": 21.8, "electron's_potential_energy_at_the_clean_site_over_the_far_atoms'_eV": -0.18, "nearest_atoms": "1 Si at 1.59 Å", "host_atoms_that_moved_over_0.3_bonds": 0, "Lowdin_charge_e": -0.46, "moment_added_to_the_cell_muB": 1.0, "guest's_Hirshfeld_moment_muB": 0.05, "atoms": ["F 0.00 0.00 0.00", "Si -1.36 0.55 0.62", "C 2.22 -0.63 -0.13", "C -2.57 -0.61 -0.05", "Si 1.92 -0.33 -1.91", "C 1.19 2.45 -0.13", "C -1.14 0.40 2.45", "Si 1.48 -2.23 0.58", "C -1.68 2.23 -0.06", "C -1.24 0.56 -2.64", "C -0.25 -3.10 -0.03", "Si 1.17 2.22 -1.93", "Si -2.43 -0.59 -1.93", "Si -2.03 -2.36 0.58", "Si -0.27 3.21 0.58"]}, "in_the_perfect_crystal": {"nearest_atoms": "3 Si + 6 C at 1.86–2.29 Å", "host_atoms_that_moved_over_0.3_bonds": 0, "Lowdin_charge_e": -0.44, "moment_added_to_the_cell_muB": 0.0, "charge_correction_eV": 0.08, "atoms": ["F 0.00 0.00 0.00", "Si -1.52 0.88 -0.63", "Si 0.00 -1.75 -0.63", "Si 1.52 0.88 -0.63", "C -1.60 0.93 1.31", "C 0.00 -1.85 1.31", "C 1.60 0.93 1.31", "C -1.62 -0.93 -1.32", "C 1.62 -0.93 -1.32", "C 0.00 1.87 -1.32", "Si -1.54 -0.89 1.90", "Si 0.00 1.78 1.90", "Si 1.55 -0.89 1.90"]}}, "notes_on_the_results": {"doubts": ["In r²SCAN the clean cell would itself take up charge at that Fermi level, so the neutral line isn't the true reference there.", "The cell's two cores are bonded differently, and the defect's has more dangling bonds than the other, so a better rebuilt core would probably bind less."]}, "run_times": ["r²SCAN relaxation of the host alone in the dipole's cell, with a search for lower electronic states, in our DFT code (480 atoms): 604 s on 16 vCPUs (AMD EPYC).", "a search of a defect's sites and shapes, with the learned potential PET-MAD, 2 runs (480 atoms): 400 to 490 s each on 16 vCPUs (AMD EPYC).", "r²SCAN relaxation of the defect in the dipole's cell, with a search for lower electronic states, in our DFT code, 12 runs (481 atoms): 18 to 106 s each on one H100.", "relaxations with a learned potential, and not DFT, 10 runs (481 atoms): 11 to 32 s each on one shared H100.", "HSE06 single point of the defect in the dipole's cell, with a search for lower electronic states, in our DFT code, 3 runs (481 atoms): 25 to 34 s each on one H100.", "HSE06 single point of the host alone in the dipole's cell, with a search for lower electronic states, in our DFT code (480 atoms): 24 s on one H200.", "r²SCAN relaxation of carriers that the clean core traps, in the dipole's cell, with a search for lower electronic states, in our DFT code, 13 runs (480 atoms): 650 to 3,974 s each on 16 vCPUs (AMD EPYC, Intel Xeon).", "HSE06 single point of carriers that the clean core traps, in the dipole's cell, with a search for lower electronic states, in our DFT code, 2 runs (480 atoms): 26 to 27 s each on one H200.", "HSE06 single point of carriers that the clean core traps, in the dipole's cell, with a search for lower electronic states, in our DFT code, 4 runs (480 atoms): 965 to 1,802 s each on 16 vCPUs (AMD EPYC, AMD EPYC 9755, Intel Xeon).", "r²SCAN relaxation of the host after the guest has left, in the dipole's cell, with a search for lower electronic states, in our DFT code (480 atoms): 831 s on 16 vCPUs (Intel Xeon).", "dielectric-dependent r²SCAN hybrid single point of the defect in the dipole's cell, with a search for lower electronic states, in our DFT code (481 atoms): 31 s on one H100.", "dielectric-dependent r²SCAN hybrid single point of the host alone in the dipole's cell, with a search for lower electronic states, in our DFT code (480 atoms): 31 s on one H200.", "r²SCAN relaxation of the host alone in the perfect supercell, with a search for lower electronic states, in our DFT code (480 atoms): 204 s on 16 vCPUs (AMD EPYC).", "r²SCAN relaxation of the defect in the perfect supercell, with a search for lower electronic states, in our DFT code, 13 runs (481 atoms): 15 to 28 s each on one H100.", "HSE06 single point of the defect in the perfect supercell, with a search for lower electronic states, in our DFT code, 2 runs (481 atoms): 23 to 24 s each on one H100.", "HSE06 single point of the host alone in the perfect supercell, with a search for lower electronic states, in our DFT code (480 atoms): 27 s on one H100.", "dielectric-dependent r²SCAN hybrid single point of the defect in the perfect supercell, with a search for lower electronic states, in our DFT code (481 atoms): 31 s on one H100.", "dielectric-dependent r²SCAN hybrid single point of the host alone in the perfect supercell, with a search for lower electronic states, in our DFT code (480 atoms): 33 s on one H100."]}